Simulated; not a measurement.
{"series": "the passivants of one N vacancy (at N124, a vacancy of N) in a stack of Al₂O₃ on GaN(0001), by the passivant", "what_changes": "the passivant", "about": "These values are gathered from the members' own records, and the series may have further members that aren't given here. A pair of members is compared in the methods that have both. The methods disagree on it if two put it in opposite orders, each by more than any stated margin, and it's otherwise too close to tell if one is within that margin. Signs are counted likewise. A percentage is null where the mean size is within the margin. Agreement between methods doesn't show that they're right.", "quantities": [{"quantity": "the binding energy against the free atoms or radicals, in eV, with the Fermi level at mid-gap in GaN"}, {"quantity": "the energy that passivation takes up, in eV, with atoms exchanged with their elements and the Fermi level at mid-gap in GaN"}, {"quantity": "the level +3/+2 with the passivant, in eV over the valence edge of GaN", "methods_and_checks": ["Plane-wave PAW DFT, with waves that fade out about a cutoff of 510 eV and end at 561, the one k-point (¼, ¼, ¼) and 0.01 eV of Gaussian smearing. The meta-GGA r²SCAN and the screened hybrid HSE06 each relaxed all the atoms, at a fixed lattice. The learned potential PET-MAD proposed the forms. Each defect is in its lowest held charge, and a group such as OH is whole unless a note says otherwise. A layer's band edges are calculated apart, in the same functional on a k-mesh, and lined up by the potential at its inner atoms. They are the bulk material's, and lack a thin layer's confinement, though a monolayer's are those of the lone sheet. A crystal's have r²SCAN's shift from spin–orbit coupling, which nothing else has, and a glass's lie in the tails of its bands. Against 10 measured activation energies of H₂'s reaction with dangling bonds and of the H's loss, with zero-point terms, HSE06 was 0.35 eV off on average (16% of their size). That missed our marks, but beat predicting no change between like cases. The others' mean misses were: HISS 0.36 eV (17%), r²SCAN 0.39 eV (18%). At the Si and Ge of a channel, its barriers counted from H₂ in the gas were on average 0.33 eV too low (21%), and its energies to free an H atom 0.48 eV too high (18%). Some of the measured barriers count from H₂ dissolved in the oxide, which could move that first error by 0.1 eV (6%) either way. Those are all in Si, SiGe, SiC or SiO₂, and no other material's, passivant's or step's energy was checked. r²SCAN's anharmonic X–H stretches were on average 2.6% from 12 measured ones, some of them on free surfaces. That failed our check, as it did no better between like cases than predicting no change. Against 10 measured levels of dangling bonds at Si and SiC under SiO₂, HSE06 was 0.58 eV off on average (28% of the gap). That failed our check, as it did no better between like cases than predicting no change. On Si its +1/0 levels were on average 0.31 eV too low (28%), and its 0/−1 levels 0.13 eV too high (12%). On SiC those of a C adatom over a second-layer C, which may not be the measured centre, were 2.01 eV too high (62%). On the hollow site, which was tried afterwards, its +1/0 level was 0.43 eV too low (13%), and its 0/−1 level 0.92 eV too high (28%). Against 46 measured levels of main-group defects in bulk crystals, placed in the middle of such stacks' channels, HSE06 gave a value for 43, and was 0.13 eV off on average (7% of the gap). That missed our marks, but beat predicting no change between like cases. Against 24 measured levels of transition metals placed likewise, HSE06 was 0.18 eV off on average (13% of the gap). That passed our check. Against 9 measured levels in insulators, which are less surely assigned, HSE06 gave a value for 7, and was 0.54 eV off on average (8% of the insulator's calculated gap), mostly too low. That missed our marks, but beat predicting no change between like cases. Against 36 measured valence offsets at insulators, HSE06 was 0.73 eV off on average (36% of their size), mostly too low. That missed our marks, but beat predicting no change between like cases. HSE06's isotropic hyperfine couplings were a median of 22% from 9 measured ones. That missed our marks, but beat predicting no change between like cases. For Al₂O₃ on GaN(0001), the HSE06 barrier for holes from GaN into amorphous Al₂O₃, at its (0001) face, is 0.65 eV (60%) under the median of 5 laboratories' measurements, which span 1.4 eV. For Al₂O₃ on GaN(0001), the HSE06 barrier for holes from GaN into amorphous Al₂O₃, at its (000-1) face, is 0.56 eV (28%) under one laboratory's measurement. For Al₂O₃ on GaN(0001), the HSE06 barrier for electrons from GaN into amorphous Al₂O₃, at its (0001) face, is 0.40 eV (18%) under one laboratory's measurement. On Al₂O₃ on GaN(0001): The disorder of so small a cell leaves a built-in field of about 0.9 V/nm in the film, in HSE06, which shifts its levels with depth. The Al₂O₃ has partly ordered, following the crystal, with its O in five planes, so it is no true glass, though its band edges are taken as the glass's."], "members": [{"member": "2 H", "note": "In HSE06 these two charges are never the lowest together. In HSE06's charge +5 the passivant has left the vacancy's neighbours, and bonds only to O154 and O157. The stack's own O153 lies within 1.2 Å of the vacant site, so that charge's energies and levels aren't those of an open vacancy. In HSE06's charge +3 the passivant has left the vacancy's neighbours, and bonds only to O154 and O157. The stack's own O153 lies within 1.2 Å of the vacant site, so that charge's energies and levels aren't those of an open vacancy. This site's other passivants may count from the higher form, so their energies needn't compare with these. Bare: In HSE06's charge +3, +2 and +1 a neighbouring O has moved into the vacant site and left its own, which makes another defect. So a level between such a charge and another joins two different defects. Bare: In HSE06's charge +3, +2 and +1 the stack has rebonded well beyond the defect, and an atom over 5 Å away has moved by over 1 Å. Its energy and levels include that rearrangement. With the passivant: In HSE06's charge +5 and +3 a neighbouring O has moved into the vacant site and left its own, which makes another defect. So a level between such a charge and another joins two different defects. With the passivant: In HSE06 these atoms have left their sites in the clean stack, by up to 1.8 Å: in charge +5, O154. The energies and levels of such a charge include that rearrangement. With the passivant: In HSE06's charge +5 and +3 the stack has rebonded well beyond the defect, and an atom over 5 Å away has moved by over 1 Å. Its energy and levels include that rearrangement. With the passivant: In HSE06 the far atoms' potential fits the model of charge −3 poorly, so its correction is less sure."}, {"member": "H", "note": "In HSE06 these two charges are never the lowest together. In HSE06's charge +4 the passivant has left the vacancy's neighbours, and bonds only to O154. The stack's own O153 lies within 1.2 Å of the vacant site, so that charge's energies and levels aren't those of an open vacancy. In HSE06's charge +3 the passivant has left the vacancy's neighbours, and bonds only to O157. The stack's own O153 lies within 1.2 Å of the vacant site, so that charge's energies and levels aren't those of an open vacancy. In HSE06's charge +2 the passivant has left the vacancy's neighbours, and bonds only to O157. The stack's own O153 lies within 1.2 Å of the vacant site, so that charge's energies and levels aren't those of an open vacancy. This site's other passivants may count from the higher form, so their energies needn't compare with these. Bare: In HSE06's charge +3, +2 and +1 a neighbouring O has moved into the vacant site and left its own, which makes another defect. So a level between such a charge and another joins two different defects. Bare: In HSE06's charge +3, +2 and +1 the stack has rebonded well beyond the defect, and an atom over 5 Å away has moved by over 1 Å. Its energy and levels include that rearrangement. With the passivant: In HSE06 these atoms have left their sites in the clean stack, by up to 3.3 Å: in charge +4, O153 and O154; in charge +3 and +2, O153; in charge 0, −1 and −2, H286. The energies and levels of such a charge include that rearrangement. With the passivant: In charge +4 the atoms ended in different forms in HSE06 and r²SCAN, so part of their difference is one of structure. With the passivant: In HSE06's charge +4, +3 and +2 the stack has rebonded well beyond the defect, and an atom over 5 Å away has moved by over 1 Å. Its energy and levels include that rearrangement. ", "HSE06": 0.4}, {"member": "H and F", "note": "In HSE06 these two charges are never the lowest together. Bare: In HSE06's charge +3, +2 and +1 a neighbouring O has moved into the vacant site and left its own, which makes another defect. So a level between such a charge and another joins two different defects. Bare: In HSE06's charge +3, +2 and +1 the stack has rebonded well beyond the defect, and an atom over 5 Å away has moved by over 1 Å. Its energy and levels include that rearrangement. With the passivant: In HSE06 these atoms have left their sites in the clean stack, by up to 1.7 Å: in charge −3, O157 and O177. The energies and levels of such a charge include that rearrangement. With the passivant: In HSE06 the far atoms' potential fits the model of charge −3 poorly, so its correction is less sure.", "HISS": 2.91, "TASK": 2.21, "r²SCAN": 1.8}]}, {"quantity": "the level +3/+1 with the passivant, in eV over the valence edge of GaN", "methods_and_checks": ["Plane-wave PAW DFT, with waves that fade out about a cutoff of 510 eV and end at 561, the one k-point (¼, ¼, ¼) and 0.01 eV of Gaussian smearing. The meta-GGA r²SCAN and the screened hybrid HSE06 each relaxed all the atoms, at a fixed lattice. The learned potential PET-MAD proposed the forms. Each defect is in its lowest held charge, and a group such as OH is whole unless a note says otherwise. A layer's band edges are calculated apart, in the same functional on a k-mesh, and lined up by the potential at its inner atoms. They are the bulk material's, and lack a thin layer's confinement, though a monolayer's are those of the lone sheet. A crystal's have r²SCAN's shift from spin–orbit coupling, which nothing else has, and a glass's lie in the tails of its bands. Against 10 measured activation energies of H₂'s reaction with dangling bonds and of the H's loss, with zero-point terms, HSE06 was 0.35 eV off on average (16% of their size). That missed our marks, but beat predicting no change between like cases. The others' mean misses were: HISS 0.36 eV (17%), r²SCAN 0.39 eV (18%). At the Si and Ge of a channel, its barriers counted from H₂ in the gas were on average 0.33 eV too low (21%), and its energies to free an H atom 0.48 eV too high (18%). Some of the measured barriers count from H₂ dissolved in the oxide, which could move that first error by 0.1 eV (6%) either way. Those are all in Si, SiGe, SiC or SiO₂, and no other material's, passivant's or step's energy was checked. r²SCAN's anharmonic X–H stretches were on average 2.6% from 12 measured ones, some of them on free surfaces. That failed our check, as it did no better between like cases than predicting no change. Against 10 measured levels of dangling bonds at Si and SiC under SiO₂, HSE06 was 0.58 eV off on average (28% of the gap). That failed our check, as it did no better between like cases than predicting no change. On Si its +1/0 levels were on average 0.31 eV too low (28%), and its 0/−1 levels 0.13 eV too high (12%). On SiC those of a C adatom over a second-layer C, which may not be the measured centre, were 2.01 eV too high (62%). On the hollow site, which was tried afterwards, its +1/0 level was 0.43 eV too low (13%), and its 0/−1 level 0.92 eV too high (28%). Against 46 measured levels of main-group defects in bulk crystals, placed in the middle of such stacks' channels, HSE06 gave a value for 43, and was 0.13 eV off on average (7% of the gap). That missed our marks, but beat predicting no change between like cases. Against 24 measured levels of transition metals placed likewise, HSE06 was 0.18 eV off on average (13% of the gap). That passed our check. Against 9 measured levels in insulators, which are less surely assigned, HSE06 gave a value for 7, and was 0.54 eV off on average (8% of the insulator's calculated gap), mostly too low. That missed our marks, but beat predicting no change between like cases. Against 36 measured valence offsets at insulators, HSE06 was 0.73 eV off on average (36% of their size), mostly too low. That missed our marks, but beat predicting no change between like cases. HSE06's isotropic hyperfine couplings were a median of 22% from 9 measured ones. That missed our marks, but beat predicting no change between like cases. For Al₂O₃ on GaN(0001), the HSE06 barrier for holes from GaN into amorphous Al₂O₃, at its (0001) face, is 0.65 eV (60%) under the median of 5 laboratories' measurements, which span 1.4 eV. For Al₂O₃ on GaN(0001), the HSE06 barrier for holes from GaN into amorphous Al₂O₃, at its (000-1) face, is 0.56 eV (28%) under one laboratory's measurement. For Al₂O₃ on GaN(0001), the HSE06 barrier for electrons from GaN into amorphous Al₂O₃, at its (0001) face, is 0.40 eV (18%) under one laboratory's measurement. On Al₂O₃ on GaN(0001): The disorder of so small a cell leaves a built-in field of about 0.9 V/nm in the film, in HSE06, which shifts its levels with depth. The Al₂O₃ has partly ordered, following the crystal, with its O in five planes, so it is no true glass, though its band edges are taken as the glass's."], "members": [{"member": "2 H", "note": "In HSE06's charge +5 the passivant has left the vacancy's neighbours, and bonds only to O154 and O157. The stack's own O153 lies within 1.2 Å of the vacant site, so that charge's energies and levels aren't those of an open vacancy. In HSE06's charge +3 the passivant has left the vacancy's neighbours, and bonds only to O154 and O157. The stack's own O153 lies within 1.2 Å of the vacant site, so that charge's energies and levels aren't those of an open vacancy. This site's other passivants may count from the higher form, so their energies needn't compare with these. Bare: In HSE06's charge +3, +2 and +1 a neighbouring O has moved into the vacant site and left its own, which makes another defect. So a level between such a charge and another joins two different defects. Bare: In HSE06's charge +3, +2 and +1 the stack has rebonded well beyond the defect, and an atom over 5 Å away has moved by over 1 Å. Its energy and levels include that rearrangement. With the passivant: In HSE06's charge +5 and +3 a neighbouring O has moved into the vacant site and left its own, which makes another defect. So a level between such a charge and another joins two different defects. With the passivant: In HSE06 these atoms have left their sites in the clean stack, by up to 1.8 Å: in charge +5, O154. The energies and levels of such a charge include that rearrangement. With the passivant: In HSE06's charge +5 and +3 the stack has rebonded well beyond the defect, and an atom over 5 Å away has moved by over 1 Å. Its energy and levels include that rearrangement. With the passivant: In HSE06 the far atoms' potential fits the model of charge −3 poorly, so its correction is less sure."}, {"member": "H and F", "note": "Bare: In HSE06's charge +3, +2 and +1 a neighbouring O has moved into the vacant site and left its own, which makes another defect. So a level between such a charge and another joins two different defects. Bare: In HSE06's charge +3, +2 and +1 the stack has rebonded well beyond the defect, and an atom over 5 Å away has moved by over 1 Å. Its energy and levels include that rearrangement. With the passivant: In HSE06 these atoms have left their sites in the clean stack, by up to 1.7 Å: in charge −3, O157 and O177. The energies and levels of such a charge include that rearrangement. With the passivant: In HSE06 the far atoms' potential fits the model of charge −3 poorly, so its correction is less sure.", "HSE06": 1.87, "HISS": 2.24, "TASK": 1.45}]}, {"quantity": "the level +2/+1 with the passivant, in eV over the valence edge of GaN", "methods_and_checks": ["Plane-wave PAW DFT, with waves that fade out about a cutoff of 510 eV and end at 561, the one k-point (¼, ¼, ¼) and 0.01 eV of Gaussian smearing. The meta-GGA r²SCAN and the screened hybrid HSE06 each relaxed all the atoms, at a fixed lattice. The learned potential PET-MAD proposed the forms. Each defect is in its lowest held charge, and a group such as OH is whole unless a note says otherwise. A layer's band edges are calculated apart, in the same functional on a k-mesh, and lined up by the potential at its inner atoms. They are the bulk material's, and lack a thin layer's confinement, though a monolayer's are those of the lone sheet. A crystal's have r²SCAN's shift from spin–orbit coupling, which nothing else has, and a glass's lie in the tails of its bands. Against 10 measured activation energies of H₂'s reaction with dangling bonds and of the H's loss, with zero-point terms, HSE06 was 0.35 eV off on average (16% of their size). That missed our marks, but beat predicting no change between like cases. The others' mean misses were: HISS 0.36 eV (17%), r²SCAN 0.39 eV (18%). At the Si and Ge of a channel, its barriers counted from H₂ in the gas were on average 0.33 eV too low (21%), and its energies to free an H atom 0.48 eV too high (18%). Some of the measured barriers count from H₂ dissolved in the oxide, which could move that first error by 0.1 eV (6%) either way. Those are all in Si, SiGe, SiC or SiO₂, and no other material's, passivant's or step's energy was checked. r²SCAN's anharmonic X–H stretches were on average 2.6% from 12 measured ones, some of them on free surfaces. That failed our check, as it did no better between like cases than predicting no change. Against 10 measured levels of dangling bonds at Si and SiC under SiO₂, HSE06 was 0.58 eV off on average (28% of the gap). That failed our check, as it did no better between like cases than predicting no change. On Si its +1/0 levels were on average 0.31 eV too low (28%), and its 0/−1 levels 0.13 eV too high (12%). On SiC those of a C adatom over a second-layer C, which may not be the measured centre, were 2.01 eV too high (62%). On the hollow site, which was tried afterwards, its +1/0 level was 0.43 eV too low (13%), and its 0/−1 level 0.92 eV too high (28%). Against 46 measured levels of main-group defects in bulk crystals, placed in the middle of such stacks' channels, HSE06 gave a value for 43, and was 0.13 eV off on average (7% of the gap). That missed our marks, but beat predicting no change between like cases. Against 24 measured levels of transition metals placed likewise, HSE06 was 0.18 eV off on average (13% of the gap). That passed our check. Against 9 measured levels in insulators, which are less surely assigned, HSE06 gave a value for 7, and was 0.54 eV off on average (8% of the insulator's calculated gap), mostly too low. That missed our marks, but beat predicting no change between like cases. Against 36 measured valence offsets at insulators, HSE06 was 0.73 eV off on average (36% of their size), mostly too low. That missed our marks, but beat predicting no change between like cases. HSE06's isotropic hyperfine couplings were a median of 22% from 9 measured ones. That missed our marks, but beat predicting no change between like cases. For Al₂O₃ on GaN(0001), the HSE06 barrier for holes from GaN into amorphous Al₂O₃, at its (0001) face, is 0.65 eV (60%) under the median of 5 laboratories' measurements, which span 1.4 eV. For Al₂O₃ on GaN(0001), the HSE06 barrier for holes from GaN into amorphous Al₂O₃, at its (000-1) face, is 0.56 eV (28%) under one laboratory's measurement. For Al₂O₃ on GaN(0001), the HSE06 barrier for electrons from GaN into amorphous Al₂O₃, at its (0001) face, is 0.40 eV (18%) under one laboratory's measurement. On Al₂O₃ on GaN(0001): The disorder of so small a cell leaves a built-in field of about 0.9 V/nm in the film, in HSE06, which shifts its levels with depth. The Al₂O₃ has partly ordered, following the crystal, with its O in five planes, so it is no true glass, though its band edges are taken as the glass's."], "members": [{"member": "2 H", "note": "In HSE06 these two charges are never the lowest together. In HSE06's charge +5 the passivant has left the vacancy's neighbours, and bonds only to O154 and O157. The stack's own O153 lies within 1.2 Å of the vacant site, so that charge's energies and levels aren't those of an open vacancy. In HSE06's charge +3 the passivant has left the vacancy's neighbours, and bonds only to O154 and O157. The stack's own O153 lies within 1.2 Å of the vacant site, so that charge's energies and levels aren't those of an open vacancy. This site's other passivants may count from the higher form, so their energies needn't compare with these. Bare: In HSE06's charge +3, +2 and +1 a neighbouring O has moved into the vacant site and left its own, which makes another defect. So a level between such a charge and another joins two different defects. Bare: In HSE06's charge +3, +2 and +1 the stack has rebonded well beyond the defect, and an atom over 5 Å away has moved by over 1 Å. Its energy and levels include that rearrangement. With the passivant: In HSE06's charge +5 and +3 a neighbouring O has moved into the vacant site and left its own, which makes another defect. So a level between such a charge and another joins two different defects. With the passivant: In HSE06 these atoms have left their sites in the clean stack, by up to 1.8 Å: in charge +5, O154. The energies and levels of such a charge include that rearrangement. With the passivant: In HSE06's charge +5 and +3 the stack has rebonded well beyond the defect, and an atom over 5 Å away has moved by over 1 Å. Its energy and levels include that rearrangement. With the passivant: In HSE06 the far atoms' potential fits the model of charge −3 poorly, so its correction is less sure.", "HSE06": 1.14, "HISS": 1.47, "r²SCAN": 0.43}, {"member": "F", "note": "In HSE06 these two charges are never the lowest together. Bare: In HSE06's charge +3, +2 and +1 a neighbouring O has moved into the vacant site and left its own, which makes another defect. So a level between such a charge and another joins two different defects. Bare: In HSE06's charge +3, +2 and +1 the stack has rebonded well beyond the defect, and an atom over 5 Å away has moved by over 1 Å. Its energy and levels include that rearrangement. ", "HISS": 3.09, "TASK": 2.41, "r²SCAN": 1.98}, {"member": "H", "note": "In HSE06 these two charges are never the lowest together. In HSE06's charge +4 the passivant has left the vacancy's neighbours, and bonds only to O154. The stack's own O153 lies within 1.2 Å of the vacant site, so that charge's energies and levels aren't those of an open vacancy. In HSE06's charge +3 the passivant has left the vacancy's neighbours, and bonds only to O157. The stack's own O153 lies within 1.2 Å of the vacant site, so that charge's energies and levels aren't those of an open vacancy. In HSE06's charge +2 the passivant has left the vacancy's neighbours, and bonds only to O157. The stack's own O153 lies within 1.2 Å of the vacant site, so that charge's energies and levels aren't those of an open vacancy. This site's other passivants may count from the higher form, so their energies needn't compare with these. Bare: In HSE06's charge +3, +2 and +1 a neighbouring O has moved into the vacant site and left its own, which makes another defect. So a level between such a charge and another joins two different defects. Bare: In HSE06's charge +3, +2 and +1 the stack has rebonded well beyond the defect, and an atom over 5 Å away has moved by over 1 Å. Its energy and levels include that rearrangement. With the passivant: In HSE06 these atoms have left their sites in the clean stack, by up to 3.3 Å: in charge +4, O153 and O154; in charge +3 and +2, O153; in charge 0, −1 and −2, H286. The energies and levels of such a charge include that rearrangement. With the passivant: In charge +4 the atoms ended in different forms in HSE06 and r²SCAN, so part of their difference is one of structure. With the passivant: In HSE06's charge +4, +3 and +2 the stack has rebonded well beyond the defect, and an atom over 5 Å away has moved by over 1 Å. Its energy and levels include that rearrangement. "}, {"member": "H and F", "note": "In HSE06 these two charges are never the lowest together. Bare: In HSE06's charge +3, +2 and +1 a neighbouring O has moved into the vacant site and left its own, which makes another defect. So a level between such a charge and another joins two different defects. Bare: In HSE06's charge +3, +2 and +1 the stack has rebonded well beyond the defect, and an atom over 5 Å away has moved by over 1 Å. Its energy and levels include that rearrangement. With the passivant: In HSE06 these atoms have left their sites in the clean stack, by up to 1.7 Å: in charge −3, O157 and O177. The energies and levels of such a charge include that rearrangement. With the passivant: In HSE06 the far atoms' potential fits the model of charge −3 poorly, so its correction is less sure.", "HSE06": 1.31, "HISS": 1.57, "TASK": 0.69, "r²SCAN": 0.68}]}, {"quantity": "the level +1/0 with the passivant, in eV over the valence edge of GaN", "methods_and_checks": ["Plane-wave PAW DFT, with waves that fade out about a cutoff of 510 eV and end at 561, the one k-point (¼, ¼, ¼) and 0.01 eV of Gaussian smearing. The meta-GGA r²SCAN and the screened hybrid HSE06 each relaxed all the atoms, at a fixed lattice. The learned potential PET-MAD proposed the forms. Each defect is in its lowest held charge, and a group such as OH is whole unless a note says otherwise. A layer's band edges are calculated apart, in the same functional on a k-mesh, and lined up by the potential at its inner atoms. They are the bulk material's, and lack a thin layer's confinement, though a monolayer's are those of the lone sheet. A crystal's have r²SCAN's shift from spin–orbit coupling, which nothing else has, and a glass's lie in the tails of its bands. Against 10 measured activation energies of H₂'s reaction with dangling bonds and of the H's loss, with zero-point terms, HSE06 was 0.35 eV off on average (16% of their size). That missed our marks, but beat predicting no change between like cases. The others' mean misses were: HISS 0.36 eV (17%), r²SCAN 0.39 eV (18%). At the Si and Ge of a channel, its barriers counted from H₂ in the gas were on average 0.33 eV too low (21%), and its energies to free an H atom 0.48 eV too high (18%). Some of the measured barriers count from H₂ dissolved in the oxide, which could move that first error by 0.1 eV (6%) either way. Those are all in Si, SiGe, SiC or SiO₂, and no other material's, passivant's or step's energy was checked. r²SCAN's anharmonic X–H stretches were on average 2.6% from 12 measured ones, some of them on free surfaces. That failed our check, as it did no better between like cases than predicting no change. Against 10 measured levels of dangling bonds at Si and SiC under SiO₂, HSE06 was 0.58 eV off on average (28% of the gap). That failed our check, as it did no better between like cases than predicting no change. On Si its +1/0 levels were on average 0.31 eV too low (28%), and its 0/−1 levels 0.13 eV too high (12%). On SiC those of a C adatom over a second-layer C, which may not be the measured centre, were 2.01 eV too high (62%). On the hollow site, which was tried afterwards, its +1/0 level was 0.43 eV too low (13%), and its 0/−1 level 0.92 eV too high (28%). Against 46 measured levels of main-group defects in bulk crystals, placed in the middle of such stacks' channels, HSE06 gave a value for 43, and was 0.13 eV off on average (7% of the gap). That missed our marks, but beat predicting no change between like cases. Against 24 measured levels of transition metals placed likewise, HSE06 was 0.18 eV off on average (13% of the gap). That passed our check. Against 9 measured levels in insulators, which are less surely assigned, HSE06 gave a value for 7, and was 0.54 eV off on average (8% of the insulator's calculated gap), mostly too low. That missed our marks, but beat predicting no change between like cases. Against 36 measured valence offsets at insulators, HSE06 was 0.73 eV off on average (36% of their size), mostly too low. That missed our marks, but beat predicting no change between like cases. HSE06's isotropic hyperfine couplings were a median of 22% from 9 measured ones. That missed our marks, but beat predicting no change between like cases. For Al₂O₃ on GaN(0001), the HSE06 barrier for holes from GaN into amorphous Al₂O₃, at its (0001) face, is 0.65 eV (60%) under the median of 5 laboratories' measurements, which span 1.4 eV. For Al₂O₃ on GaN(0001), the HSE06 barrier for holes from GaN into amorphous Al₂O₃, at its (000-1) face, is 0.56 eV (28%) under one laboratory's measurement. For Al₂O₃ on GaN(0001), the HSE06 barrier for electrons from GaN into amorphous Al₂O₃, at its (0001) face, is 0.40 eV (18%) under one laboratory's measurement. On Al₂O₃ on GaN(0001): The disorder of so small a cell leaves a built-in field of about 0.9 V/nm in the film, in HSE06, which shifts its levels with depth. The Al₂O₃ has partly ordered, following the crystal, with its O in five planes, so it is no true glass, though its band edges are taken as the glass's."], "members": [{"member": "2 H", "note": "In HSE06 these two charges are never the lowest together. In HSE06's charge +5 the passivant has left the vacancy's neighbours, and bonds only to O154 and O157. The stack's own O153 lies within 1.2 Å of the vacant site, so that charge's energies and levels aren't those of an open vacancy. In HSE06's charge +3 the passivant has left the vacancy's neighbours, and bonds only to O154 and O157. The stack's own O153 lies within 1.2 Å of the vacant site, so that charge's energies and levels aren't those of an open vacancy. This site's other passivants may count from the higher form, so their energies needn't compare with these. Bare: In HSE06's charge +3, +2 and +1 a neighbouring O has moved into the vacant site and left its own, which makes another defect. So a level between such a charge and another joins two different defects. Bare: In HSE06's charge +3, +2 and +1 the stack has rebonded well beyond the defect, and an atom over 5 Å away has moved by over 1 Å. Its energy and levels include that rearrangement. With the passivant: In HSE06's charge +5 and +3 a neighbouring O has moved into the vacant site and left its own, which makes another defect. So a level between such a charge and another joins two different defects. With the passivant: In HSE06 these atoms have left their sites in the clean stack, by up to 1.8 Å: in charge +5, O154. The energies and levels of such a charge include that rearrangement. With the passivant: In HSE06's charge +5 and +3 the stack has rebonded well beyond the defect, and an atom over 5 Å away has moved by over 1 Å. Its energy and levels include that rearrangement. With the passivant: In HSE06 the far atoms' potential fits the model of charge −3 poorly, so its correction is less sure.", "HSE06": 3.14, "HISS": 3.68, "TASK": 2.88, "r²SCAN": 2.52}, {"member": "F", "note": "In HSE06 these two charges are never the lowest together. Bare: In HSE06's charge +3, +2 and +1 a neighbouring O has moved into the vacant site and left its own, which makes another defect. So a level between such a charge and another joins two different defects. Bare: In HSE06's charge +3, +2 and +1 the stack has rebonded well beyond the defect, and an atom over 5 Å away has moved by over 1 Å. Its energy and levels include that rearrangement. ", "HSE06": 1.81, "HISS": 2.25, "TASK": 1.38, "r²SCAN": 1.25}, {"member": "H", "note": "In HSE06 these two charges are never the lowest together. In HSE06's charge +4 the passivant has left the vacancy's neighbours, and bonds only to O154. The stack's own O153 lies within 1.2 Å of the vacant site, so that charge's energies and levels aren't those of an open vacancy. In HSE06's charge +3 the passivant has left the vacancy's neighbours, and bonds only to O157. The stack's own O153 lies within 1.2 Å of the vacant site, so that charge's energies and levels aren't those of an open vacancy. In HSE06's charge +2 the passivant has left the vacancy's neighbours, and bonds only to O157. The stack's own O153 lies within 1.2 Å of the vacant site, so that charge's energies and levels aren't those of an open vacancy. This site's other passivants may count from the higher form, so their energies needn't compare with these. Bare: In HSE06's charge +3, +2 and +1 a neighbouring O has moved into the vacant site and left its own, which makes another defect. So a level between such a charge and another joins two different defects. Bare: In HSE06's charge +3, +2 and +1 the stack has rebonded well beyond the defect, and an atom over 5 Å away has moved by over 1 Å. Its energy and levels include that rearrangement. With the passivant: In HSE06 these atoms have left their sites in the clean stack, by up to 3.3 Å: in charge +4, O153 and O154; in charge +3 and +2, O153; in charge 0, −1 and −2, H286. The energies and levels of such a charge include that rearrangement. With the passivant: In charge +4 the atoms ended in different forms in HSE06 and r²SCAN, so part of their difference is one of structure. With the passivant: In HSE06's charge +4, +3 and +2 the stack has rebonded well beyond the defect, and an atom over 5 Å away has moved by over 1 Å. Its energy and levels include that rearrangement. ", "HSE06": 1.65, "HISS": 2.11, "TASK": 1.18, "r²SCAN": 1.1}, {"member": "H and F", "note": "In HSE06 these two charges are never the lowest together. Bare: In HSE06's charge +3, +2 and +1 a neighbouring O has moved into the vacant site and left its own, which makes another defect. So a level between such a charge and another joins two different defects. Bare: In HSE06's charge +3, +2 and +1 the stack has rebonded well beyond the defect, and an atom over 5 Å away has moved by over 1 Å. Its energy and levels include that rearrangement. With the passivant: In HSE06 these atoms have left their sites in the clean stack, by up to 1.7 Å: in charge −3, O157 and O177. The energies and levels of such a charge include that rearrangement. With the passivant: In HSE06 the far atoms' potential fits the model of charge −3 poorly, so its correction is less sure.", "HISS": 4.12, "TASK": 3.21, "r²SCAN": 2.87}, {"member": "O", "note": "In HSE06 these two charges are never the lowest together. Bare: In HSE06's charge +3, +2 and +1 a neighbouring O has moved into the vacant site and left its own, which makes another defect. So a level between such a charge and another joins two different defects. Bare: In HSE06's charge +3, +2 and +1 the stack has rebonded well beyond the defect, and an atom over 5 Å away has moved by over 1 Å. Its energy and levels include that rearrangement. ", "HSE06": 3.7, "HISS": 4.24, "TASK": 3.6}]}, {"quantity": "the level +1/−1 with the passivant, in eV over the valence edge of GaN", "methods_and_checks": ["Plane-wave PAW DFT, with waves that fade out about a cutoff of 510 eV and end at 561, the one k-point (¼, ¼, ¼) and 0.01 eV of Gaussian smearing. The meta-GGA r²SCAN and the screened hybrid HSE06 each relaxed all the atoms, at a fixed lattice. The learned potential PET-MAD proposed the forms. Each defect is in its lowest held charge, and a group such as OH is whole unless a note says otherwise. A layer's band edges are calculated apart, in the same functional on a k-mesh, and lined up by the potential at its inner atoms. They are the bulk material's, and lack a thin layer's confinement, though a monolayer's are those of the lone sheet. A crystal's have r²SCAN's shift from spin–orbit coupling, which nothing else has, and a glass's lie in the tails of its bands. Against 10 measured activation energies of H₂'s reaction with dangling bonds and of the H's loss, with zero-point terms, HSE06 was 0.35 eV off on average (16% of their size). That missed our marks, but beat predicting no change between like cases. The others' mean misses were: HISS 0.36 eV (17%), r²SCAN 0.39 eV (18%). At the Si and Ge of a channel, its barriers counted from H₂ in the gas were on average 0.33 eV too low (21%), and its energies to free an H atom 0.48 eV too high (18%). Some of the measured barriers count from H₂ dissolved in the oxide, which could move that first error by 0.1 eV (6%) either way. Those are all in Si, SiGe, SiC or SiO₂, and no other material's, passivant's or step's energy was checked. r²SCAN's anharmonic X–H stretches were on average 2.6% from 12 measured ones, some of them on free surfaces. That failed our check, as it did no better between like cases than predicting no change. Against 10 measured levels of dangling bonds at Si and SiC under SiO₂, HSE06 was 0.58 eV off on average (28% of the gap). That failed our check, as it did no better between like cases than predicting no change. On Si its +1/0 levels were on average 0.31 eV too low (28%), and its 0/−1 levels 0.13 eV too high (12%). On SiC those of a C adatom over a second-layer C, which may not be the measured centre, were 2.01 eV too high (62%). On the hollow site, which was tried afterwards, its +1/0 level was 0.43 eV too low (13%), and its 0/−1 level 0.92 eV too high (28%). Against 46 measured levels of main-group defects in bulk crystals, placed in the middle of such stacks' channels, HSE06 gave a value for 43, and was 0.13 eV off on average (7% of the gap). That missed our marks, but beat predicting no change between like cases. Against 24 measured levels of transition metals placed likewise, HSE06 was 0.18 eV off on average (13% of the gap). That passed our check. Against 9 measured levels in insulators, which are less surely assigned, HSE06 gave a value for 7, and was 0.54 eV off on average (8% of the insulator's calculated gap), mostly too low. That missed our marks, but beat predicting no change between like cases. Against 36 measured valence offsets at insulators, HSE06 was 0.73 eV off on average (36% of their size), mostly too low. That missed our marks, but beat predicting no change between like cases. HSE06's isotropic hyperfine couplings were a median of 22% from 9 measured ones. That missed our marks, but beat predicting no change between like cases. For Al₂O₃ on GaN(0001), the HSE06 barrier for holes from GaN into amorphous Al₂O₃, at its (0001) face, is 0.65 eV (60%) under the median of 5 laboratories' measurements, which span 1.4 eV. For Al₂O₃ on GaN(0001), the HSE06 barrier for holes from GaN into amorphous Al₂O₃, at its (000-1) face, is 0.56 eV (28%) under one laboratory's measurement. For Al₂O₃ on GaN(0001), the HSE06 barrier for electrons from GaN into amorphous Al₂O₃, at its (0001) face, is 0.40 eV (18%) under one laboratory's measurement. On Al₂O₃ on GaN(0001): The disorder of so small a cell leaves a built-in field of about 0.9 V/nm in the film, in HSE06, which shifts its levels with depth. The Al₂O₃ has partly ordered, following the crystal, with its O in five planes, so it is no true glass, though its band edges are taken as the glass's."], "members": [{"member": "2 H", "note": "In HSE06's charge +5 the passivant has left the vacancy's neighbours, and bonds only to O154 and O157. The stack's own O153 lies within 1.2 Å of the vacant site, so that charge's energies and levels aren't those of an open vacancy. In HSE06's charge +3 the passivant has left the vacancy's neighbours, and bonds only to O154 and O157. The stack's own O153 lies within 1.2 Å of the vacant site, so that charge's energies and levels aren't those of an open vacancy. This site's other passivants may count from the higher form, so their energies needn't compare with these. Bare: In HSE06's charge +3, +2 and +1 a neighbouring O has moved into the vacant site and left its own, which makes another defect. So a level between such a charge and another joins two different defects. Bare: In HSE06's charge +3, +2 and +1 the stack has rebonded well beyond the defect, and an atom over 5 Å away has moved by over 1 Å. Its energy and levels include that rearrangement. With the passivant: In HSE06's charge +5 and +3 a neighbouring O has moved into the vacant site and left its own, which makes another defect. So a level between such a charge and another joins two different defects. With the passivant: In HSE06 these atoms have left their sites in the clean stack, by up to 1.8 Å: in charge +5, O154. The energies and levels of such a charge include that rearrangement. With the passivant: In HSE06's charge +5 and +3 the stack has rebonded well beyond the defect, and an atom over 5 Å away has moved by over 1 Å. Its energy and levels include that rearrangement. With the passivant: In HSE06 the far atoms' potential fits the model of charge −3 poorly, so its correction is less sure.", "HSE06": 2.89, "HISS": 3.45, "TASK": 2.44, "r²SCAN": 2.28}, {"member": "H and F", "note": "Bare: In HSE06's charge +3, +2 and +1 a neighbouring O has moved into the vacant site and left its own, which makes another defect. So a level between such a charge and another joins two different defects. Bare: In HSE06's charge +3, +2 and +1 the stack has rebonded well beyond the defect, and an atom over 5 Å away has moved by over 1 Å. Its energy and levels include that rearrangement. With the passivant: In HSE06 these atoms have left their sites in the clean stack, by up to 1.7 Å: in charge −3, O157 and O177. The energies and levels of such a charge include that rearrangement. With the passivant: In HSE06 the far atoms' potential fits the model of charge −3 poorly, so its correction is less sure.", "HSE06": 2.83, "HISS": 3.4, "TASK": 2.39, "r²SCAN": 2.19}, {"member": "O", "note": "Bare: In HSE06's charge +3, +2 and +1 a neighbouring O has moved into the vacant site and left its own, which makes another defect. So a level between such a charge and another joins two different defects. Bare: In HSE06's charge +3, +2 and +1 the stack has rebonded well beyond the defect, and an atom over 5 Å away has moved by over 1 Å. Its energy and levels include that rearrangement. ", "HSE06": 3.27, "HISS": 3.83, "TASK": 3.0}, {"member": "S", "note": "Bare: In HSE06's charge +3, +2 and +1 a neighbouring O has moved into the vacant site and left its own, which makes another defect. So a level between such a charge and another joins two different defects. Bare: In HSE06's charge +3, +2 and +1 the stack has rebonded well beyond the defect, and an atom over 5 Å away has moved by over 1 Å. Its energy and levels include that rearrangement. ", "HSE06": 4.06, "HISS": 4.67, "TASK": 3.81}], "agreement": {"margin": 0.05, "HISS against HSE06": {"on_each_member's_sign": {"agree": 4, "disagree": 0}, "on_each_pair's_order": {"agree": 5, "disagree": 0, "too_close_to_tell": 1}, "mean_difference": 0.575, "mean_absolute_difference_as_percent_of_the_mean_size": 17.6, "mean_absolute_difference_in_changes_between_members_as_percent_of_their_mean_size": 3.9}, "TASK against HSE06": {"on_each_member's_sign": {"agree": 4, "disagree": 0}, "on_each_pair's_order": {"agree": 5, "disagree": 0, "too_close_to_tell": 1}, "mean_difference": -0.352, "mean_absolute_difference_as_percent_of_the_mean_size": 10.8, "mean_absolute_difference_in_changes_between_members_as_percent_of_their_mean_size": 18.9}, "r²SCAN against HSE06": {"on_each_member's_sign": {"agree": 2, "disagree": 0}, "on_each_pair's_order": {"agree": 1, "disagree": 0}, "mean_difference": -0.625, "mean_absolute_difference_as_percent_of_the_mean_size": 21.9, "mean_absolute_difference_in_changes_between_members_as_percent_of_their_mean_size": 50.0}}}, {"quantity": "the level 0/−1 with the passivant, in eV over the valence edge of GaN", "methods_and_checks": ["Plane-wave PAW DFT, with waves that fade out about a cutoff of 510 eV and end at 561, the one k-point (¼, ¼, ¼) and 0.01 eV of Gaussian smearing. The meta-GGA r²SCAN and the screened hybrid HSE06 each relaxed all the atoms, at a fixed lattice. The learned potential PET-MAD proposed the forms. Each defect is in its lowest held charge, and a group such as OH is whole unless a note says otherwise. A layer's band edges are calculated apart, in the same functional on a k-mesh, and lined up by the potential at its inner atoms. They are the bulk material's, and lack a thin layer's confinement, though a monolayer's are those of the lone sheet. A crystal's have r²SCAN's shift from spin–orbit coupling, which nothing else has, and a glass's lie in the tails of its bands. Against 10 measured activation energies of H₂'s reaction with dangling bonds and of the H's loss, with zero-point terms, HSE06 was 0.35 eV off on average (16% of their size). That missed our marks, but beat predicting no change between like cases. The others' mean misses were: HISS 0.36 eV (17%), r²SCAN 0.39 eV (18%). At the Si and Ge of a channel, its barriers counted from H₂ in the gas were on average 0.33 eV too low (21%), and its energies to free an H atom 0.48 eV too high (18%). Some of the measured barriers count from H₂ dissolved in the oxide, which could move that first error by 0.1 eV (6%) either way. Those are all in Si, SiGe, SiC or SiO₂, and no other material's, passivant's or step's energy was checked. r²SCAN's anharmonic X–H stretches were on average 2.6% from 12 measured ones, some of them on free surfaces. That failed our check, as it did no better between like cases than predicting no change. Against 10 measured levels of dangling bonds at Si and SiC under SiO₂, HSE06 was 0.58 eV off on average (28% of the gap). That failed our check, as it did no better between like cases than predicting no change. On Si its +1/0 levels were on average 0.31 eV too low (28%), and its 0/−1 levels 0.13 eV too high (12%). On SiC those of a C adatom over a second-layer C, which may not be the measured centre, were 2.01 eV too high (62%). On the hollow site, which was tried afterwards, its +1/0 level was 0.43 eV too low (13%), and its 0/−1 level 0.92 eV too high (28%). Against 46 measured levels of main-group defects in bulk crystals, placed in the middle of such stacks' channels, HSE06 gave a value for 43, and was 0.13 eV off on average (7% of the gap). That missed our marks, but beat predicting no change between like cases. Against 24 measured levels of transition metals placed likewise, HSE06 was 0.18 eV off on average (13% of the gap). That passed our check. Against 9 measured levels in insulators, which are less surely assigned, HSE06 gave a value for 7, and was 0.54 eV off on average (8% of the insulator's calculated gap), mostly too low. That missed our marks, but beat predicting no change between like cases. Against 36 measured valence offsets at insulators, HSE06 was 0.73 eV off on average (36% of their size), mostly too low. That missed our marks, but beat predicting no change between like cases. HSE06's isotropic hyperfine couplings were a median of 22% from 9 measured ones. That missed our marks, but beat predicting no change between like cases. For Al₂O₃ on GaN(0001), the HSE06 barrier for holes from GaN into amorphous Al₂O₃, at its (0001) face, is 0.65 eV (60%) under the median of 5 laboratories' measurements, which span 1.4 eV. For Al₂O₃ on GaN(0001), the HSE06 barrier for holes from GaN into amorphous Al₂O₃, at its (000-1) face, is 0.56 eV (28%) under one laboratory's measurement. For Al₂O₃ on GaN(0001), the HSE06 barrier for electrons from GaN into amorphous Al₂O₃, at its (0001) face, is 0.40 eV (18%) under one laboratory's measurement. On Al₂O₃ on GaN(0001): The disorder of so small a cell leaves a built-in field of about 0.9 V/nm in the film, in HSE06, which shifts its levels with depth. The Al₂O₃ has partly ordered, following the crystal, with its O in five planes, so it is no true glass, though its band edges are taken as the glass's."], "members": [{"member": "2 H", "note": "In HSE06 these two charges are never the lowest together. In HSE06's charge +5 the passivant has left the vacancy's neighbours, and bonds only to O154 and O157. The stack's own O153 lies within 1.2 Å of the vacant site, so that charge's energies and levels aren't those of an open vacancy. In HSE06's charge +3 the passivant has left the vacancy's neighbours, and bonds only to O154 and O157. The stack's own O153 lies within 1.2 Å of the vacant site, so that charge's energies and levels aren't those of an open vacancy. This site's other passivants may count from the higher form, so their energies needn't compare with these. Bare: In HSE06's charge +3, +2 and +1 a neighbouring O has moved into the vacant site and left its own, which makes another defect. So a level between such a charge and another joins two different defects. Bare: In HSE06's charge +3, +2 and +1 the stack has rebonded well beyond the defect, and an atom over 5 Å away has moved by over 1 Å. Its energy and levels include that rearrangement. With the passivant: In HSE06's charge +5 and +3 a neighbouring O has moved into the vacant site and left its own, which makes another defect. So a level between such a charge and another joins two different defects. With the passivant: In HSE06 these atoms have left their sites in the clean stack, by up to 1.8 Å: in charge +5, O154. The energies and levels of such a charge include that rearrangement. With the passivant: In HSE06's charge +5 and +3 the stack has rebonded well beyond the defect, and an atom over 5 Å away has moved by over 1 Å. Its energy and levels include that rearrangement. With the passivant: In HSE06 the far atoms' potential fits the model of charge −3 poorly, so its correction is less sure.", "HSE06": 2.63, "HISS": 3.22, "TASK": 2.0, "r²SCAN": 2.03}, {"member": "H", "note": "In HSE06 these two charges are never the lowest together. In HSE06's charge +4 the passivant has left the vacancy's neighbours, and bonds only to O154. The stack's own O153 lies within 1.2 Å of the vacant site, so that charge's energies and levels aren't those of an open vacancy. In HSE06's charge +3 the passivant has left the vacancy's neighbours, and bonds only to O157. The stack's own O153 lies within 1.2 Å of the vacant site, so that charge's energies and levels aren't those of an open vacancy. In HSE06's charge +2 the passivant has left the vacancy's neighbours, and bonds only to O157. The stack's own O153 lies within 1.2 Å of the vacant site, so that charge's energies and levels aren't those of an open vacancy. This site's other passivants may count from the higher form, so their energies needn't compare with these. Bare: In HSE06's charge +3, +2 and +1 a neighbouring O has moved into the vacant site and left its own, which makes another defect. So a level between such a charge and another joins two different defects. Bare: In HSE06's charge +3, +2 and +1 the stack has rebonded well beyond the defect, and an atom over 5 Å away has moved by over 1 Å. Its energy and levels include that rearrangement. With the passivant: In HSE06 these atoms have left their sites in the clean stack, by up to 3.3 Å: in charge +4, O153 and O154; in charge +3 and +2, O153; in charge 0, −1 and −2, H286. The energies and levels of such a charge include that rearrangement. With the passivant: In charge +4 the atoms ended in different forms in HSE06 and r²SCAN, so part of their difference is one of structure. With the passivant: In HSE06's charge +4, +3 and +2 the stack has rebonded well beyond the defect, and an atom over 5 Å away has moved by over 1 Å. Its energy and levels include that rearrangement. ", "HSE06": 3.51, "HISS": 4.06, "TASK": 3.22, "r²SCAN": 2.86}, {"member": "H and F", "note": "In HSE06 these two charges are never the lowest together. Bare: In HSE06's charge +3, +2 and +1 a neighbouring O has moved into the vacant site and left its own, which makes another defect. So a level between such a charge and another joins two different defects. Bare: In HSE06's charge +3, +2 and +1 the stack has rebonded well beyond the defect, and an atom over 5 Å away has moved by over 1 Å. Its energy and levels include that rearrangement. With the passivant: In HSE06 these atoms have left their sites in the clean stack, by up to 1.7 Å: in charge −3, O157 and O177. The energies and levels of such a charge include that rearrangement. With the passivant: In HSE06 the far atoms' potential fits the model of charge −3 poorly, so its correction is less sure.", "HSE06": 2.12, "HISS": 2.68, "TASK": 1.57, "r²SCAN": 1.51}, {"member": "O", "note": "In HSE06 these two charges are never the lowest together. Bare: In HSE06's charge +3, +2 and +1 a neighbouring O has moved into the vacant site and left its own, which makes another defect. So a level between such a charge and another joins two different defects. Bare: In HSE06's charge +3, +2 and +1 the stack has rebonded well beyond the defect, and an atom over 5 Å away has moved by over 1 Å. Its energy and levels include that rearrangement. ", "HSE06": 2.85, "HISS": 3.42, "TASK": 2.39}], "agreement": {"margin": 0.05, "HISS against HSE06": {"on_each_member's_sign": {"agree": 4, "disagree": 0}, "on_each_pair's_order": {"agree": 6, "disagree": 0}, "mean_difference": 0.568, "mean_absolute_difference_as_percent_of_the_mean_size": 20.4, "mean_absolute_difference_in_changes_between_members_as_percent_of_their_mean_size": 3.0}, "TASK against HSE06": {"on_each_member's_sign": {"agree": 4, "disagree": 0}, "on_each_pair's_order": {"agree": 6, "disagree": 0}, "mean_difference": -0.482, "mean_absolute_difference_as_percent_of_the_mean_size": 17.4, "mean_absolute_difference_in_changes_between_members_as_percent_of_their_mean_size": 25.3}, "r²SCAN against HSE06": {"on_each_member's_sign": {"agree": 3, "disagree": 0}, "on_each_pair's_order": {"agree": 3, "disagree": 0}, "mean_difference": -0.62, "mean_absolute_difference_as_percent_of_the_mean_size": 22.5, "mean_absolute_difference_in_changes_between_members_as_percent_of_their_mean_size": 3.6}}}, {"quantity": "the level −1/−2 with the passivant, in eV over the valence edge of GaN", "methods_and_checks": ["Plane-wave PAW DFT, with waves that fade out about a cutoff of 510 eV and end at 561, the one k-point (¼, ¼, ¼) and 0.01 eV of Gaussian smearing. The meta-GGA r²SCAN and the screened hybrid HSE06 each relaxed all the atoms, at a fixed lattice. The learned potential PET-MAD proposed the forms. Each defect is in its lowest held charge, and a group such as OH is whole unless a note says otherwise. A layer's band edges are calculated apart, in the same functional on a k-mesh, and lined up by the potential at its inner atoms. They are the bulk material's, and lack a thin layer's confinement, though a monolayer's are those of the lone sheet. A crystal's have r²SCAN's shift from spin–orbit coupling, which nothing else has, and a glass's lie in the tails of its bands. Against 10 measured activation energies of H₂'s reaction with dangling bonds and of the H's loss, with zero-point terms, HSE06 was 0.35 eV off on average (16% of their size). That missed our marks, but beat predicting no change between like cases. The others' mean misses were: HISS 0.36 eV (17%), r²SCAN 0.39 eV (18%). At the Si and Ge of a channel, its barriers counted from H₂ in the gas were on average 0.33 eV too low (21%), and its energies to free an H atom 0.48 eV too high (18%). Some of the measured barriers count from H₂ dissolved in the oxide, which could move that first error by 0.1 eV (6%) either way. Those are all in Si, SiGe, SiC or SiO₂, and no other material's, passivant's or step's energy was checked. r²SCAN's anharmonic X–H stretches were on average 2.6% from 12 measured ones, some of them on free surfaces. That failed our check, as it did no better between like cases than predicting no change. Against 10 measured levels of dangling bonds at Si and SiC under SiO₂, HSE06 was 0.58 eV off on average (28% of the gap). That failed our check, as it did no better between like cases than predicting no change. On Si its +1/0 levels were on average 0.31 eV too low (28%), and its 0/−1 levels 0.13 eV too high (12%). On SiC those of a C adatom over a second-layer C, which may not be the measured centre, were 2.01 eV too high (62%). On the hollow site, which was tried afterwards, its +1/0 level was 0.43 eV too low (13%), and its 0/−1 level 0.92 eV too high (28%). Against 46 measured levels of main-group defects in bulk crystals, placed in the middle of such stacks' channels, HSE06 gave a value for 43, and was 0.13 eV off on average (7% of the gap). That missed our marks, but beat predicting no change between like cases. Against 24 measured levels of transition metals placed likewise, HSE06 was 0.18 eV off on average (13% of the gap). That passed our check. Against 9 measured levels in insulators, which are less surely assigned, HSE06 gave a value for 7, and was 0.54 eV off on average (8% of the insulator's calculated gap), mostly too low. That missed our marks, but beat predicting no change between like cases. Against 36 measured valence offsets at insulators, HSE06 was 0.73 eV off on average (36% of their size), mostly too low. That missed our marks, but beat predicting no change between like cases. HSE06's isotropic hyperfine couplings were a median of 22% from 9 measured ones. That missed our marks, but beat predicting no change between like cases. For Al₂O₃ on GaN(0001), the HSE06 barrier for holes from GaN into amorphous Al₂O₃, at its (0001) face, is 0.65 eV (60%) under the median of 5 laboratories' measurements, which span 1.4 eV. For Al₂O₃ on GaN(0001), the HSE06 barrier for holes from GaN into amorphous Al₂O₃, at its (000-1) face, is 0.56 eV (28%) under one laboratory's measurement. For Al₂O₃ on GaN(0001), the HSE06 barrier for electrons from GaN into amorphous Al₂O₃, at its (0001) face, is 0.40 eV (18%) under one laboratory's measurement. On Al₂O₃ on GaN(0001): The disorder of so small a cell leaves a built-in field of about 0.9 V/nm in the film, in HSE06, which shifts its levels with depth. The Al₂O₃ has partly ordered, following the crystal, with its O in five planes, so it is no true glass, though its band edges are taken as the glass's."], "members": [{"member": "2 H", "note": "In HSE06 these two charges are never the lowest together. In HSE06's charge +5 the passivant has left the vacancy's neighbours, and bonds only to O154 and O157. The stack's own O153 lies within 1.2 Å of the vacant site, so that charge's energies and levels aren't those of an open vacancy. In HSE06's charge +3 the passivant has left the vacancy's neighbours, and bonds only to O154 and O157. The stack's own O153 lies within 1.2 Å of the vacant site, so that charge's energies and levels aren't those of an open vacancy. This site's other passivants may count from the higher form, so their energies needn't compare with these. Bare: In HSE06's charge +3, +2 and +1 a neighbouring O has moved into the vacant site and left its own, which makes another defect. So a level between such a charge and another joins two different defects. Bare: In HSE06's charge +3, +2 and +1 the stack has rebonded well beyond the defect, and an atom over 5 Å away has moved by over 1 Å. Its energy and levels include that rearrangement. With the passivant: In HSE06's charge +5 and +3 a neighbouring O has moved into the vacant site and left its own, which makes another defect. So a level between such a charge and another joins two different defects. With the passivant: In HSE06 these atoms have left their sites in the clean stack, by up to 1.8 Å: in charge +5, O154. The energies and levels of such a charge include that rearrangement. With the passivant: In HSE06's charge +5 and +3 the stack has rebonded well beyond the defect, and an atom over 5 Å away has moved by over 1 Å. Its energy and levels include that rearrangement. With the passivant: In HSE06 the far atoms' potential fits the model of charge −3 poorly, so its correction is less sure.", "HSE06": 3.83, "HISS": 4.44, "TASK": 3.76, "r²SCAN": 3.21}, {"member": "H", "note": "In HSE06 these two charges are never the lowest together. In HSE06's charge +4 the passivant has left the vacancy's neighbours, and bonds only to O154. The stack's own O153 lies within 1.2 Å of the vacant site, so that charge's energies and levels aren't those of an open vacancy. In HSE06's charge +3 the passivant has left the vacancy's neighbours, and bonds only to O157. The stack's own O153 lies within 1.2 Å of the vacant site, so that charge's energies and levels aren't those of an open vacancy. In HSE06's charge +2 the passivant has left the vacancy's neighbours, and bonds only to O157. The stack's own O153 lies within 1.2 Å of the vacant site, so that charge's energies and levels aren't those of an open vacancy. This site's other passivants may count from the higher form, so their energies needn't compare with these. Bare: In HSE06's charge +3, +2 and +1 a neighbouring O has moved into the vacant site and left its own, which makes another defect. So a level between such a charge and another joins two different defects. Bare: In HSE06's charge +3, +2 and +1 the stack has rebonded well beyond the defect, and an atom over 5 Å away has moved by over 1 Å. Its energy and levels include that rearrangement. With the passivant: In HSE06 these atoms have left their sites in the clean stack, by up to 3.3 Å: in charge +4, O153 and O154; in charge +3 and +2, O153; in charge 0, −1 and −2, H286. The energies and levels of such a charge include that rearrangement. With the passivant: In charge +4 the atoms ended in different forms in HSE06 and r²SCAN, so part of their difference is one of structure. With the passivant: In HSE06's charge +4, +3 and +2 the stack has rebonded well beyond the defect, and an atom over 5 Å away has moved by over 1 Å. Its energy and levels include that rearrangement. ", "HSE06": 3.43, "HISS": 4.09, "TASK": 2.93, "r²SCAN": 2.83}, {"member": "H and F", "note": "In HSE06 these two charges are never the lowest together. Bare: In HSE06's charge +3, +2 and +1 a neighbouring O has moved into the vacant site and left its own, which makes another defect. So a level between such a charge and another joins two different defects. Bare: In HSE06's charge +3, +2 and +1 the stack has rebonded well beyond the defect, and an atom over 5 Å away has moved by over 1 Å. Its energy and levels include that rearrangement. With the passivant: In HSE06 these atoms have left their sites in the clean stack, by up to 1.7 Å: in charge −3, O157 and O177. The energies and levels of such a charge include that rearrangement. With the passivant: In HSE06 the far atoms' potential fits the model of charge −3 poorly, so its correction is less sure.", "HSE06": 3.74, "HISS": 4.33, "r²SCAN": 3.1}]}, {"quantity": "the level −1/−3 with the passivant, in eV over the valence edge of GaN", "methods_and_checks": ["Plane-wave PAW DFT, with waves that fade out about a cutoff of 510 eV and end at 561, the one k-point (¼, ¼, ¼) and 0.01 eV of Gaussian smearing. The meta-GGA r²SCAN and the screened hybrid HSE06 each relaxed all the atoms, at a fixed lattice. The learned potential PET-MAD proposed the forms. Each defect is in its lowest held charge, and a group such as OH is whole unless a note says otherwise. A layer's band edges are calculated apart, in the same functional on a k-mesh, and lined up by the potential at its inner atoms. They are the bulk material's, and lack a thin layer's confinement, though a monolayer's are those of the lone sheet. A crystal's have r²SCAN's shift from spin–orbit coupling, which nothing else has, and a glass's lie in the tails of its bands. Against 10 measured activation energies of H₂'s reaction with dangling bonds and of the H's loss, with zero-point terms, HSE06 was 0.35 eV off on average (16% of their size). That missed our marks, but beat predicting no change between like cases. The others' mean misses were: HISS 0.36 eV (17%), r²SCAN 0.39 eV (18%). At the Si and Ge of a channel, its barriers counted from H₂ in the gas were on average 0.33 eV too low (21%), and its energies to free an H atom 0.48 eV too high (18%). Some of the measured barriers count from H₂ dissolved in the oxide, which could move that first error by 0.1 eV (6%) either way. Those are all in Si, SiGe, SiC or SiO₂, and no other material's, passivant's or step's energy was checked. r²SCAN's anharmonic X–H stretches were on average 2.6% from 12 measured ones, some of them on free surfaces. That failed our check, as it did no better between like cases than predicting no change. Against 10 measured levels of dangling bonds at Si and SiC under SiO₂, HSE06 was 0.58 eV off on average (28% of the gap). That failed our check, as it did no better between like cases than predicting no change. On Si its +1/0 levels were on average 0.31 eV too low (28%), and its 0/−1 levels 0.13 eV too high (12%). On SiC those of a C adatom over a second-layer C, which may not be the measured centre, were 2.01 eV too high (62%). On the hollow site, which was tried afterwards, its +1/0 level was 0.43 eV too low (13%), and its 0/−1 level 0.92 eV too high (28%). Against 46 measured levels of main-group defects in bulk crystals, placed in the middle of such stacks' channels, HSE06 gave a value for 43, and was 0.13 eV off on average (7% of the gap). That missed our marks, but beat predicting no change between like cases. Against 24 measured levels of transition metals placed likewise, HSE06 was 0.18 eV off on average (13% of the gap). That passed our check. Against 9 measured levels in insulators, which are less surely assigned, HSE06 gave a value for 7, and was 0.54 eV off on average (8% of the insulator's calculated gap), mostly too low. That missed our marks, but beat predicting no change between like cases. Against 36 measured valence offsets at insulators, HSE06 was 0.73 eV off on average (36% of their size), mostly too low. That missed our marks, but beat predicting no change between like cases. HSE06's isotropic hyperfine couplings were a median of 22% from 9 measured ones. That missed our marks, but beat predicting no change between like cases. For Al₂O₃ on GaN(0001), the HSE06 barrier for holes from GaN into amorphous Al₂O₃, at its (0001) face, is 0.65 eV (60%) under the median of 5 laboratories' measurements, which span 1.4 eV. For Al₂O₃ on GaN(0001), the HSE06 barrier for holes from GaN into amorphous Al₂O₃, at its (000-1) face, is 0.56 eV (28%) under one laboratory's measurement. For Al₂O₃ on GaN(0001), the HSE06 barrier for electrons from GaN into amorphous Al₂O₃, at its (0001) face, is 0.40 eV (18%) under one laboratory's measurement. On Al₂O₃ on GaN(0001): The disorder of so small a cell leaves a built-in field of about 0.9 V/nm in the film, in HSE06, which shifts its levels with depth. The Al₂O₃ has partly ordered, following the crystal, with its O in five planes, so it is no true glass, though its band edges are taken as the glass's."], "members": [{"member": "2 H", "note": "In HSE06's charge +5 the passivant has left the vacancy's neighbours, and bonds only to O154 and O157. The stack's own O153 lies within 1.2 Å of the vacant site, so that charge's energies and levels aren't those of an open vacancy. In HSE06's charge +3 the passivant has left the vacancy's neighbours, and bonds only to O154 and O157. The stack's own O153 lies within 1.2 Å of the vacant site, so that charge's energies and levels aren't those of an open vacancy. This site's other passivants may count from the higher form, so their energies needn't compare with these. Bare: In HSE06's charge +3, +2 and +1 a neighbouring O has moved into the vacant site and left its own, which makes another defect. So a level between such a charge and another joins two different defects. Bare: In HSE06's charge +3, +2 and +1 the stack has rebonded well beyond the defect, and an atom over 5 Å away has moved by over 1 Å. Its energy and levels include that rearrangement. With the passivant: In HSE06's charge +5 and +3 a neighbouring O has moved into the vacant site and left its own, which makes another defect. So a level between such a charge and another joins two different defects. With the passivant: In HSE06 these atoms have left their sites in the clean stack, by up to 1.8 Å: in charge +5, O154. The energies and levels of such a charge include that rearrangement. With the passivant: In HSE06's charge +5 and +3 the stack has rebonded well beyond the defect, and an atom over 5 Å away has moved by over 1 Å. Its energy and levels include that rearrangement. With the passivant: In HSE06 the far atoms' potential fits the model of charge −3 poorly, so its correction is less sure.", "HSE06": 3.81, "HISS": 4.39, "TASK": 3.61, "r²SCAN": 3.21}, {"member": "H and F", "note": "Bare: In HSE06's charge +3, +2 and +1 a neighbouring O has moved into the vacant site and left its own, which makes another defect. So a level between such a charge and another joins two different defects. Bare: In HSE06's charge +3, +2 and +1 the stack has rebonded well beyond the defect, and an atom over 5 Å away has moved by over 1 Å. Its energy and levels include that rearrangement. With the passivant: In HSE06 these atoms have left their sites in the clean stack, by up to 1.7 Å: in charge −3, O157 and O177. The energies and levels of such a charge include that rearrangement. With the passivant: In HSE06 the far atoms' potential fits the model of charge −3 poorly, so its correction is less sure.", "HSE06": 3.67, "HISS": 4.18, "TASK": 3.64, "r²SCAN": 3.11}], "agreement": {"margin": 0.05, "HISS against HSE06": {"on_each_member's_sign": {"agree": 2, "disagree": 0}, "on_each_pair's_order": {"agree": 1, "disagree": 0}, "mean_difference": 0.545, "mean_absolute_difference_as_percent_of_the_mean_size": 14.6, "mean_absolute_difference_in_changes_between_members_as_percent_of_their_mean_size": 50.0}, "TASK against HSE06": {"on_each_member's_sign": {"agree": 2, "disagree": 0}, "on_each_pair's_order": {"agree": 0, "disagree": 0, "too_close_to_tell": 1}, "mean_difference": -0.115, "mean_absolute_difference_as_percent_of_the_mean_size": 3.1, "mean_absolute_difference_in_changes_between_members_as_percent_of_their_mean_size": 121.4}, "r²SCAN against HSE06": {"on_each_member's_sign": {"agree": 2, "disagree": 0}, "on_each_pair's_order": {"agree": 1, "disagree": 0}, "mean_difference": -0.58, "mean_absolute_difference_as_percent_of_the_mean_size": 15.5, "mean_absolute_difference_in_changes_between_members_as_percent_of_their_mean_size": 28.6}}}, {"quantity": "the level −2/−3 with the passivant, in eV over the valence edge of GaN", "methods_and_checks": ["Plane-wave PAW DFT, with waves that fade out about a cutoff of 510 eV and end at 561, the one k-point (¼, ¼, ¼) and 0.01 eV of Gaussian smearing. The meta-GGA r²SCAN and the screened hybrid HSE06 each relaxed all the atoms, at a fixed lattice. The learned potential PET-MAD proposed the forms. Each defect is in its lowest held charge, and a group such as OH is whole unless a note says otherwise. A layer's band edges are calculated apart, in the same functional on a k-mesh, and lined up by the potential at its inner atoms. They are the bulk material's, and lack a thin layer's confinement, though a monolayer's are those of the lone sheet. A crystal's have r²SCAN's shift from spin–orbit coupling, which nothing else has, and a glass's lie in the tails of its bands. Against 10 measured activation energies of H₂'s reaction with dangling bonds and of the H's loss, with zero-point terms, HSE06 was 0.35 eV off on average (16% of their size). That missed our marks, but beat predicting no change between like cases. The others' mean misses were: HISS 0.36 eV (17%), r²SCAN 0.39 eV (18%). At the Si and Ge of a channel, its barriers counted from H₂ in the gas were on average 0.33 eV too low (21%), and its energies to free an H atom 0.48 eV too high (18%). Some of the measured barriers count from H₂ dissolved in the oxide, which could move that first error by 0.1 eV (6%) either way. Those are all in Si, SiGe, SiC or SiO₂, and no other material's, passivant's or step's energy was checked. r²SCAN's anharmonic X–H stretches were on average 2.6% from 12 measured ones, some of them on free surfaces. That failed our check, as it did no better between like cases than predicting no change. Against 10 measured levels of dangling bonds at Si and SiC under SiO₂, HSE06 was 0.58 eV off on average (28% of the gap). That failed our check, as it did no better between like cases than predicting no change. On Si its +1/0 levels were on average 0.31 eV too low (28%), and its 0/−1 levels 0.13 eV too high (12%). On SiC those of a C adatom over a second-layer C, which may not be the measured centre, were 2.01 eV too high (62%). On the hollow site, which was tried afterwards, its +1/0 level was 0.43 eV too low (13%), and its 0/−1 level 0.92 eV too high (28%). Against 46 measured levels of main-group defects in bulk crystals, placed in the middle of such stacks' channels, HSE06 gave a value for 43, and was 0.13 eV off on average (7% of the gap). That missed our marks, but beat predicting no change between like cases. Against 24 measured levels of transition metals placed likewise, HSE06 was 0.18 eV off on average (13% of the gap). That passed our check. Against 9 measured levels in insulators, which are less surely assigned, HSE06 gave a value for 7, and was 0.54 eV off on average (8% of the insulator's calculated gap), mostly too low. That missed our marks, but beat predicting no change between like cases. Against 36 measured valence offsets at insulators, HSE06 was 0.73 eV off on average (36% of their size), mostly too low. That missed our marks, but beat predicting no change between like cases. HSE06's isotropic hyperfine couplings were a median of 22% from 9 measured ones. That missed our marks, but beat predicting no change between like cases. For Al₂O₃ on GaN(0001), the HSE06 barrier for holes from GaN into amorphous Al₂O₃, at its (0001) face, is 0.65 eV (60%) under the median of 5 laboratories' measurements, which span 1.4 eV. For Al₂O₃ on GaN(0001), the HSE06 barrier for holes from GaN into amorphous Al₂O₃, at its (000-1) face, is 0.56 eV (28%) under one laboratory's measurement. For Al₂O₃ on GaN(0001), the HSE06 barrier for electrons from GaN into amorphous Al₂O₃, at its (0001) face, is 0.40 eV (18%) under one laboratory's measurement. On Al₂O₃ on GaN(0001): The disorder of so small a cell leaves a built-in field of about 0.9 V/nm in the film, in HSE06, which shifts its levels with depth. The Al₂O₃ has partly ordered, following the crystal, with its O in five planes, so it is no true glass, though its band edges are taken as the glass's."], "members": [{"member": "2 H", "note": "In HSE06 these two charges are never the lowest together. In HSE06's charge +5 the passivant has left the vacancy's neighbours, and bonds only to O154 and O157. The stack's own O153 lies within 1.2 Å of the vacant site, so that charge's energies and levels aren't those of an open vacancy. In HSE06's charge +3 the passivant has left the vacancy's neighbours, and bonds only to O154 and O157. The stack's own O153 lies within 1.2 Å of the vacant site, so that charge's energies and levels aren't those of an open vacancy. This site's other passivants may count from the higher form, so their energies needn't compare with these. Bare: In HSE06's charge +3, +2 and +1 a neighbouring O has moved into the vacant site and left its own, which makes another defect. So a level between such a charge and another joins two different defects. Bare: In HSE06's charge +3, +2 and +1 the stack has rebonded well beyond the defect, and an atom over 5 Å away has moved by over 1 Å. Its energy and levels include that rearrangement. With the passivant: In HSE06's charge +5 and +3 a neighbouring O has moved into the vacant site and left its own, which makes another defect. So a level between such a charge and another joins two different defects. With the passivant: In HSE06 these atoms have left their sites in the clean stack, by up to 1.8 Å: in charge +5, O154. The energies and levels of such a charge include that rearrangement. With the passivant: In HSE06's charge +5 and +3 the stack has rebonded well beyond the defect, and an atom over 5 Å away has moved by over 1 Å. Its energy and levels include that rearrangement. With the passivant: In HSE06 the far atoms' potential fits the model of charge −3 poorly, so its correction is less sure.", "HSE06": 3.78, "HISS": 4.34, "TASK": 3.46, "r²SCAN": 3.21}, {"member": "H and F", "note": "In HSE06 these two charges are never the lowest together. Bare: In HSE06's charge +3, +2 and +1 a neighbouring O has moved into the vacant site and left its own, which makes another defect. So a level between such a charge and another joins two different defects. Bare: In HSE06's charge +3, +2 and +1 the stack has rebonded well beyond the defect, and an atom over 5 Å away has moved by over 1 Å. Its energy and levels include that rearrangement. With the passivant: In HSE06 these atoms have left their sites in the clean stack, by up to 1.7 Å: in charge −3, O157 and O177. The energies and levels of such a charge include that rearrangement. With the passivant: In HSE06 the far atoms' potential fits the model of charge −3 poorly, so its correction is less sure.", "HSE06": 3.6, "HISS": 4.03, "TASK": 3.64, "r²SCAN": 3.12}], "agreement": {"margin": 0.05, "HISS against HSE06": {"on_each_member's_sign": {"agree": 2, "disagree": 0}, "on_each_pair's_order": {"agree": 1, "disagree": 0}, "mean_difference": 0.495, "mean_absolute_difference_as_percent_of_the_mean_size": 13.4, "mean_absolute_difference_in_changes_between_members_as_percent_of_their_mean_size": 72.2}, "TASK against HSE06": {"on_each_member's_sign": {"agree": 2, "disagree": 0}, "on_each_pair's_order": {"agree": 0, "disagree": 1}, "mean_difference": -0.14, "mean_absolute_difference_as_percent_of_the_mean_size": 4.9, "mean_absolute_difference_in_changes_between_members_as_percent_of_their_mean_size": 200.0}, "r²SCAN against HSE06": {"on_each_member's_sign": {"agree": 2, "disagree": 0}, "on_each_pair's_order": {"agree": 1, "disagree": 0}, "mean_difference": -0.525, "mean_absolute_difference_as_percent_of_the_mean_size": 14.2, "mean_absolute_difference_in_changes_between_members_as_percent_of_their_mean_size": 50.0}}}, {"quantity": "the level +2/0 with the passivant, in eV over the valence edge of GaN", "methods_and_checks": ["Plane-wave PAW DFT, with waves that fade out about a cutoff of 510 eV and end at 561, the one k-point (¼, ¼, ¼) and 0.01 eV of Gaussian smearing. The meta-GGA r²SCAN and the screened hybrid HSE06 each relaxed all the atoms, at a fixed lattice. The learned potential PET-MAD proposed the forms. Each defect is in its lowest held charge, and a group such as OH is whole unless a note says otherwise. A layer's band edges are calculated apart, in the same functional on a k-mesh, and lined up by the potential at its inner atoms. They are the bulk material's, and lack a thin layer's confinement, though a monolayer's are those of the lone sheet. A crystal's have r²SCAN's shift from spin–orbit coupling, which nothing else has, and a glass's lie in the tails of its bands. Against 10 measured activation energies of H₂'s reaction with dangling bonds and of the H's loss, with zero-point terms, HSE06 was 0.35 eV off on average (16% of their size). That missed our marks, but beat predicting no change between like cases. The others' mean misses were: HISS 0.36 eV (17%), r²SCAN 0.39 eV (18%). At the Si and Ge of a channel, its barriers counted from H₂ in the gas were on average 0.33 eV too low (21%), and its energies to free an H atom 0.48 eV too high (18%). Some of the measured barriers count from H₂ dissolved in the oxide, which could move that first error by 0.1 eV (6%) either way. Those are all in Si, SiGe, SiC or SiO₂, and no other material's, passivant's or step's energy was checked. r²SCAN's anharmonic X–H stretches were on average 2.6% from 12 measured ones, some of them on free surfaces. That failed our check, as it did no better between like cases than predicting no change. Against 10 measured levels of dangling bonds at Si and SiC under SiO₂, HSE06 was 0.58 eV off on average (28% of the gap). That failed our check, as it did no better between like cases than predicting no change. On Si its +1/0 levels were on average 0.31 eV too low (28%), and its 0/−1 levels 0.13 eV too high (12%). On SiC those of a C adatom over a second-layer C, which may not be the measured centre, were 2.01 eV too high (62%). On the hollow site, which was tried afterwards, its +1/0 level was 0.43 eV too low (13%), and its 0/−1 level 0.92 eV too high (28%). Against 46 measured levels of main-group defects in bulk crystals, placed in the middle of such stacks' channels, HSE06 gave a value for 43, and was 0.13 eV off on average (7% of the gap). That missed our marks, but beat predicting no change between like cases. Against 24 measured levels of transition metals placed likewise, HSE06 was 0.18 eV off on average (13% of the gap). That passed our check. Against 9 measured levels in insulators, which are less surely assigned, HSE06 gave a value for 7, and was 0.54 eV off on average (8% of the insulator's calculated gap), mostly too low. That missed our marks, but beat predicting no change between like cases. Against 36 measured valence offsets at insulators, HSE06 was 0.73 eV off on average (36% of their size), mostly too low. That missed our marks, but beat predicting no change between like cases. HSE06's isotropic hyperfine couplings were a median of 22% from 9 measured ones. That missed our marks, but beat predicting no change between like cases. For Al₂O₃ on GaN(0001), the HSE06 barrier for holes from GaN into amorphous Al₂O₃, at its (0001) face, is 0.65 eV (60%) under the median of 5 laboratories' measurements, which span 1.4 eV. For Al₂O₃ on GaN(0001), the HSE06 barrier for holes from GaN into amorphous Al₂O₃, at its (000-1) face, is 0.56 eV (28%) under one laboratory's measurement. For Al₂O₃ on GaN(0001), the HSE06 barrier for electrons from GaN into amorphous Al₂O₃, at its (0001) face, is 0.40 eV (18%) under one laboratory's measurement. On Al₂O₃ on GaN(0001): The disorder of so small a cell leaves a built-in field of about 0.9 V/nm in the film, in HSE06, which shifts its levels with depth. The Al₂O₃ has partly ordered, following the crystal, with its O in five planes, so it is no true glass, though its band edges are taken as the glass's."], "members": [{"member": "F", "note": "Bare: In HSE06's charge +3, +2 and +1 a neighbouring O has moved into the vacant site and left its own, which makes another defect. So a level between such a charge and another joins two different defects. Bare: In HSE06's charge +3, +2 and +1 the stack has rebonded well beyond the defect, and an atom over 5 Å away has moved by over 1 Å. Its energy and levels include that rearrangement. ", "HSE06": 2.21, "HISS": 2.67, "TASK": 1.89, "r²SCAN": 1.62}, {"member": "H", "note": "In HSE06's charge +4 the passivant has left the vacancy's neighbours, and bonds only to O154. The stack's own O153 lies within 1.2 Å of the vacant site, so that charge's energies and levels aren't those of an open vacancy. In HSE06's charge +3 the passivant has left the vacancy's neighbours, and bonds only to O157. The stack's own O153 lies within 1.2 Å of the vacant site, so that charge's energies and levels aren't those of an open vacancy. In HSE06's charge +2 the passivant has left the vacancy's neighbours, and bonds only to O157. The stack's own O153 lies within 1.2 Å of the vacant site, so that charge's energies and levels aren't those of an open vacancy. This site's other passivants may count from the higher form, so their energies needn't compare with these. Bare: In HSE06's charge +3, +2 and +1 a neighbouring O has moved into the vacant site and left its own, which makes another defect. So a level between such a charge and another joins two different defects. Bare: In HSE06's charge +3, +2 and +1 the stack has rebonded well beyond the defect, and an atom over 5 Å away has moved by over 1 Å. Its energy and levels include that rearrangement. With the passivant: In HSE06 these atoms have left their sites in the clean stack, by up to 3.3 Å: in charge +4, O153 and O154; in charge +3 and +2, O153; in charge 0, −1 and −2, H286. The energies and levels of such a charge include that rearrangement. With the passivant: In charge +4 the atoms ended in different forms in HSE06 and r²SCAN, so part of their difference is one of structure. With the passivant: In HSE06's charge +4, +3 and +2 the stack has rebonded well beyond the defect, and an atom over 5 Å away has moved by over 1 Å. Its energy and levels include that rearrangement. "}, {"member": "OH", "note": "In HSE06's charge +2 the group has come apart, as H287 has left it. In HSE06's charge 0 the group has come apart, as H287 has left it. Bare: In HSE06's charge +3, +2 and +1 a neighbouring O has moved into the vacant site and left its own, which makes another defect. So a level between such a charge and another joins two different defects. Bare: In HSE06's charge +3, +2 and +1 the stack has rebonded well beyond the defect, and an atom over 5 Å away has moved by over 1 Å. Its energy and levels include that rearrangement. ", "HSE06": 2.62, "HISS": 3.02, "TASK": 2.28, "r²SCAN": 2.01}]}]}